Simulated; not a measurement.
{"formula": "Ca2AgGa2", "space_group": "P4/mbm", "property": "plasma frequency and Fermi velocity", "method": {"name": "r²SCAN", "program": "The DFT code and BoltzTraP2 26.3.1", "known_error": "In our tests on 28 metals, its plasma frequencies missed the measured ones by 13% in the median and were mostly too high, most of all in the magnets Fe and FeSn, at 1.7 and 2.6 times the measured."}, "notes": ["BoltzTraP2 interpolated the bands from 580 irreducible k-points. The sums over the Fermi surface are at 300 K, without spin–orbit coupling. The plasma frequency is Drude's, unscreened. All electrons are taken to have one mean free path λ, which isn't calculated. Correlations that make electrons heavier are left out."], "values": {"plasma_frequency_eV": 3.57, "rms_fermi_velocity_1e5_m_per_s": 5.18, "resistivity_times_mean_free_path_1e-16_ohm_m2": 21.6, "lowest_plasma_frequency_eV": 3.56, "highest_plasma_frequency_eV": 3.6, "resistivity_times_mean_free_path_along_best_axis_1e-16_ohm_m2": 18.5, "resistivity_times_mean_free_path_along_worst_axis_1e-16_ohm_m2": 23.6}, "structure": {"cell": {"a": 7.138, "c": 4.601}, "sites": [["Ca", "4g", 0.1734, 0.6734, 0], ["Ag", "2b", 0, 0, 0.5], ["Ga", "4h", 0.3734, 0.8734, 0.5]], "relaxed_in": "r²SCAN", "starting_structure": "a calculated one from the Alexandria database"}, "ground_state": {"method": "r²SCAN", "program": "dft", "energy_above_hull_meV_per_atom": 94, "magnetic_order": "none"}, "notes_on_the_results": {"notes": ["The plasma frequency is 3.56 eV in the ab plane and 3.60 along c, with a root mean square of 3.57. On their own k-mesh, these sums have 0.43 states per eV and atom at the Fermi level.", "The resistivity times λ is 23.6 × 10⁻¹⁶ Ω m² in the ab plane and 18.5 along c, with a harmonic mean of 21.6."]}, "run_times": {"this_property": ["r²SCAN single point with band energies (10 atoms, 180 k-points, bands at 42 k-points): 20 s on 4 vCPUs (Intel Xeon).", "r²SCAN single point with band energies, 6 runs (10 atoms, 180 k-points): from 6 s (bands at 100 k-points) to 31 s (bands at 580 k-points) on 16 vCPUs, summing to 1.9 min.", "BoltzTraP2, band interpolation and Boltzmann transport, 4 runs (10 atoms, 7 bands): from 3 s (42 irreducible k-points) to 8 s (580 irreducible k-points) on 4 vCPUs (AMD EPYC), summing to 20 s.", "Together these used 33 vCPU-minutes."]}}